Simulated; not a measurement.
{"fragment": "Zr(CH3)2Cp", "formula": "ZrC7H11", "abbreviations": {"Cp": "cyclopentadienyl, C5H5"}, "face": "D0₂₃-ZrAl₃(110)", "about": "Part of a network of reactions for the thermal atomic layer deposition of ZrAl3 on itself. The slab was cut from the crystal at rev-vdW-DF2's lattice (a = 4.007, c = 17.296 Å), and is 8.6 Å thick, with its lowest 57% of atoms held and Al outermost. In rev-vdW-DF2 it had the lowest surface energy of 26 endings of 5 low-index faces that aren't polar, each in its smallest cell, at chemical potentials midway between those of the film's equilibria with its two neighbouring solids. In rev-vdW-DF2's tests of this slab with Cl, CO and an adatom, a finer k-mesh than the energies' moved an energy of adsorption by up to 0.03 eV (1.9%), a wider cell (where the site was the same) by 0.01 eV (0.7%), and more held layers by 0.05 eV (3.6%), where the percentages are of those energies' mean size. The film is taken to be this form of the crystal, though it may grow in another, or be amorphous.", "method": "Plane-wave PAW DFT. rev-vdW-DF2 made the structures and vibrations, from starts that learned potentials proposed, and r²SCAN+rVV10, optB88-vdW and RPBE are single points on those structures. optB88-vdW is close kin to rev-vdW-DF2, so their agreement shows little, and RPBE has no dispersion, so it binds large fragments too weakly. A star marks what is adsorbed. Each fragment is alone in its cell on a clean face, where a film that grows is crowded and rough. Energies are electronic, with no zero-point energy unless they say so. The slab is Al66Zr18, with its lowest 48 atoms held, in a cell of 1.47 nm² by 27.5 Å, with a dipole correction. Its k-mesh is 2×2 shifted for structures and 3×3 shifted for energies, which are extrapolated from a Gaussian smearing of 0.2 eV. Each energy had a search for lower electronic states. rev-vdW-DF2's also tested for a magnet, and the other methods have spin only where it found one. Free molecules and solids were relaxed in rev-vdW-DF2 too, in cells and meshes of their own, and each method has one cutoff for them and the slab. Atoms count as bonded within 1.22 times the sum of their covalent radii plus 0.1 Å, and hollows of different stacking aren't told apart. Wavenumbers are with the slab held still, so by the reduced mass the stretch of a bond to one of its atoms is too low, by up to about half where that atom is much the lighter.", "search": "The learned potential PET-MAD relaxed 112 starts, which were made by docking it at random sites. It then tried 96 changes to the lowest. Another learned potential relaxed 144 more starts. DFT relaxed 5 of the proposed structures.", "known_errors": ["Against 9 binding energies of H, O and small molecules on Ru, Rh and Ir, derived from measurements, the mean absolute error was 0.33 eV (29% of the mean size) in rev-vdW-DF2, 0.49 (43%) in r²SCAN+rVV10, 0.33 (29%) in optB88-vdW and 0.29 (25%) in RPBE. In rev-vdW-DF2, all of them were too strong. RPBE's error is mostly that of NH₃ and two alkanes, which it binds too weakly or not at all. In rev-vdW-DF2, 7 differences between them of over 0.2 eV (0.61 on average) were 25% off, and 100% had the right sign. So rev-vdW-DF2 missed our pass mark (0.2 eV and 25%, with differences under 50% off and 85% right in sign). Trends between faces are barely tested. No measured case had a halogen, a precursor or a large ligand, or was on Mo or a compound.", "In all 26 whole reactions that were checked against tabulated enthalpies (of metal halides, carbonyls and RuO₄), all four methods put the way from the gaseous precursor to the film too far uphill, by a mean 1.6 to 1.9 eV a molecule (47% to 57% of the mean size). Their spread doesn't show this error, and how it's shared among the steps is unknown.", "A random 75 early fragments were searched again, about three times as hard and from another seed. In rev-vdW-DF2 that found a state over 0.1 eV lower (3% of a mean formation energy) in 6 of them, by at most 0.8 eV. The larger ones among them had had about 50 to 65 starts on PET-MAD, where later ones have 112."], "first_starts_that_became_something_else_on_PET-MAD": {"ZrH(cyclo[CCHCHCHCH])(CH3)2*": 3, "Zr(cyclo[CH2CHCHCHCHCH])(CH3)* + H*": 2, "Zr(CH3)(Cp)* + CH3*": 1, "ZrH(MeCp)(CH3)*": 1}, "formation_energy_eV": {"reaction": "Zr(solid) + 7 CH4(g) → Zr(CH3)2(Cp)* + 8.5 H2(g)", "rev-vdW-DF2": 4.46, "r²SCAN+rVV10": 4.93, "optB88-vdW": 4.39, "RPBE": 6.38, "range": "1.99 eV, 39% of their mean size (0.54 eV without RPBE)", "signs": "agree"}, "in_rev-vdW-DF2": {"bonded": "Zr to 5 Al; C to 1 Al (×2)", "bonds_to_the_slab_Å": {"Zr1–Al(s)": [2.9, 2.92, 2.93, 3.04, 3.07], "C2–Al(s)": [2.11], "C6–Al(s)": [2.15]}, "own_bonds_Å": {"Zr1–C2": 2.65, "Zr1–C6": 2.55, "Zr1–C10": 2.52, "Zr1–C12": 2.52, "C10–C12": 1.43, "Zr1–C14": 2.54, "C12–C14": 1.42, "Zr1–C16": 2.55, "C14–C16": 1.42, "Zr1–C18": 2.55, "C10–C18": 1.42, "C16–C18": 1.42}, "bader_charge_e": -0.54, "bader_charges_e": {"Zr1": 1.46, "C2": -0.72, "C6": -0.73, "C10": -0.15, "C12": -0.17, "C14": -0.15, "C16": -0.17, "C18": -0.13}, "work_function_eV": {"clean": 4.21, "with_it": 3.69}, "largest_move_of_a_slab_atom_Å": 0.28, "poses_and_their_eV_above_it_on_the_structures_mesh": [["Zr to 5 Al; C to 1 Al (×2)", 0.0], ["Zr to 5 Al; C to 1 Al (×2)", 0.08], ["Zr to 4 Al and 1 Zr; C to 1 Al (×2)", 0.17]], "structure_Å": "Zr1 0.00 0.00 1.49; C2 -2.60 -0.07 2.01; H3 -2.90 0.83 2.57; H4 -3.48 -0.72 1.92; H5 -1.95 -0.67 2.68; C6 0.16 -2.41 2.29; H7 0.93 -2.14 3.02; H8 0.43 -3.47 2.06; H9 -0.82 -2.51 2.79; C10 0.63 0.25 3.92; H11 0.50 -0.60 4.59; C12 1.79 0.57 3.17; H13 2.73 0.01 3.16; C14 1.54 1.78 2.47; H15 2.24 2.30 1.82; C16 0.22 2.20 2.77; H17 -0.26 3.12 2.44; C18 -0.34 1.26 3.68; H19 -1.33 1.31 4.12; Al(s) -0.09 -0.14 -1.40; Al(s) 0.42 -2.58 0.16; Al(s) 2.45 -0.60 0.02; Al(s) -0.64 2.41 -0.31; Al(s) -2.59 0.37 -0.05"}, "run_times": ["a search for a fragment's poses with the learned potential PET-MAD (103 atoms): 784 s on 16 vCPUs (AMD EPYC).", "relaxations with a learned potential, and not DFT (103 atoms): 42 s on one shared H100.", "rev-vdW-DF2 relaxation of a slab, 6 runs (84 to 103 atoms): 34 to 764 s each on 16 vCPUs (AMD EPYC, Intel Xeon).", "rev-vdW-DF2 single point on a slab, with a search for lower electronic states, 3 runs (84 to 103 atoms): 20 to 448 s each on 16 vCPUs (AMD EPYC, Intel Xeon).", "r²SCAN+rVV10 single point on a slab, with a search for lower electronic states, 2 runs (84 to 103 atoms): 112 to 430 s each on 16 vCPUs (AMD EPYC, Intel Xeon).", "optB88-vdW single point on a slab, with a search for lower electronic states, 2 runs (84 to 103 atoms): 71 to 93 s each on 16 vCPUs (AMD EPYC, Intel Xeon).", "RPBE single point on a slab, with a search for lower electronic states, 2 runs (84 to 103 atoms): 30 to 37 s each on 16 vCPUs (AMD EPYC).", "rev-vdW-DF2 force constants of an adsorbate by finite differences in the DFT code, 4 runs (103 atoms): 398 to 717 s each on 16 vCPUs (AMD EPYC, Intel Xeon)."]}